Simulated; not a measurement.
{"formula": "NpCuAs2", "space_group": "P4/nmm", "property": "Mössbauer parameters", "of": {"nucleus": "237Np"}, "method": {"name": "r²SCAN", "program": "dft", "known_error": "In our tests its isomer shifts missed 6 measured ones by 6 mm/s on average, of a range of 92."}, "notes": ["The parameters are for atoms at rest. They are calculated with harder PAW data than usual. Velocities are for the γ ray of 59.54 keV. The coupling is eQVzz, for the ground level's tabulated quadrupole moment Q of +3886 mb (Stone, IAEA, INDC(NDS)-0833, 2021).", "The isomer shift is against NpAl₂, from the density at the nucleus by a straight line that is fitted to the measured shifts of 6 sites. So few sites, of which only one is in a metal, make the known error itself unsure. The one of Np(VI) was missed by 16 mm/s when it was left out of the fit. We haven't compared this nucleus's calculated couplings with measured ones.", "Spin–orbit coupling is left out, which can move the gradients at and beside Np. In our tests it moved some heavy elements' by next to nothing, and Bi's in Bi₂Se₃ by over half.", "The gradients are those of the magnetic state, whose order, uneven filling of the orbitals or slight distortion can give a site a gradient or an asymmetry that the structure's symmetry forbids.", "The remaining notes are on the crystal's structure and ground state.", "A partly filled 5f shell has several states in r²SCAN, and a calculation can end in one that is up to 0.1 eV per atom above the lowest, with another gap and another ranking of the magnetic orders. In our tests, r²SCAN's volumes for metals with moments on uranium, plutonium or americium ran from 6% too small to 15% too large.", "The ground state's moments on neptunium are the spins alone, without the orbital moments that spin–orbit coupling brings. The real moments on neptunium, and their order, may be quite different, and in many such metals they vanish.", "DFT can miss strong correlation in the 5f bands of neptunium, so the real states at the Fermi level may be quite different.", "r²SCAN can give a metal moments that are too large, or that the real one lacks, and can choose the wrong order."], "caution": "The crystal's structure or ground state is in some doubt; see the notes after the results.", "structure": {"origin_choice": 2, "cell": {"a": 3.926, "c": 10.011}, "sites": [["Np", "2c", 0.25, 0.25, 0.2653], ["Cu", "2a", 0.75, 0.25, 0], ["As", "2b", 0.75, 0.25, 0.5], ["As", "2c", 0.25, 0.25, 0.8469]], "relaxed_in": "r²SCAN", "starting_structure": "a calculated one from the Open Quantum Materials Database"}, "values": {"sites": {"Np": {"isomer_shift_mm_per_s": 19, "quadrupole_coupling_mm_per_s": null}}}, "ground_state": {"method": "r²SCAN", "program": "dft", "energy_above_hull_meV_per_atom": 11, "magnetic_order": "antiferromagnetic"}, "notes_on_the_results": {"notes": ["At Np the calculation gives a quadrupole coupling eQVzz of +5.43 mm/s, from Vzz = +2.77 along c and η = 0, with Vzz in 10²¹ V/m².", "No quadrupole coupling is given as a value, since the f shell may be partly filled, and this calculation can't be relied on for which of its orbitals are filled.", "No hyperfine field is given, since at Np it usually comes mostly from the 5f electrons' orbital moment, which needs spin–orbit coupling.", "The remaining notes are on the crystal's structure and ground state.", "The crystal lies 11 meV per atom above another structure of this formula, one from our own calculations in space group I4/mmm.", "Against the structure on which the magnetic orders were first compared, the lowest one's relaxation strains the crystal by up to 3.2% and shifts atoms by up to 0.04 Å."]}, "run_times": {"this_property": ["r²SCAN single point with electric field gradients, 2 runs (16 atoms, spin-polarised, 800 eV cutoff): 1.7 min (294 k-points) and 4.1 min (640 k-points) on 16 vCPUs (AMD EPYC)."]}}